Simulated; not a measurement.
{"what": "the Si 2p and As 3d XPS lines at a defect", "defect": "a dangling bond on Ga, backed by three As", "passivant": "Si in place of the Ga", "place": "0.8 Å into the In₀.₅Ga₀.₅As from interface 2, the lower (110) face of In₀.₅Ga₀.₅As under Al₂O₃", "stack": "Al₂O₃ on In₀.₅Ga₀.₅As(110)", "model": "The clean cell has 262 atoms and is 11.8 × 12.5 Å in the plane. It repeats 18 Å of In₀.₅Ga₀.₅As and 12 Å of amorphous Al₂O₃, with no vacuum. The cell is a periodic stack of 18 Å of In₀.₅Ga₀.₅As(110), at its own r²SCAN lattice in the plane, and 12 Å of amorphous Al₂O₃, of about 3.2 g/cm³. The alloy is ordered, with In and Ga in alternate (110) planes, and Ga in the outer ones. The channel's two faces have 8 Ga–O, 4 As–Al, 2 Ga–H and 2 As–H bonds. The film has just enough oxygen to close every shell. The learned potentials NEP89 and PET-MAD melted the film and cooled it over about 110 ps, with restraints that kept the faces' chosen bonds, the layers and a small dipole, and kept it from crystallising. It was chosen from several such quenches for a clean gap and a weak field in the channel, in r²SCAN. r²SCAN made and undid 12 defects in it, to let it settle, and relaxed its atoms and its period. A real interface has many local structures, and this is only one model. Its faces' As was allowed to bond to the film's metal but not to O, which sets a large dipole. Six As and two Ga atoms there are threefold. In HSE06 the film's bands, and probably its defects' levels with them, lie 1.5 eV lower against the channel than on a cation-terminated (001) face, and the barrier for electrons is 1.2 eV in place of 2.8. Measured barriers are nearer the latter.", "method": "XPS binding energies by ΔSCF in VASP 6.6.1, with plane waves to 420 eV and PAW potentials, in the screened hybrid HSE06, the meta-GGA r²SCAN and the GGA PBEsol, each self-consistent. A binding energy is the total energy with one core electron taken from one atom, less the ground state's, with the atoms held. The valence electrons relax about the hole. The hole is spherical and has no spin, and the other core electrons are frozen, so there are no multiplets, spin–orbit splittings, satellites or widths. The structures were relaxed beforehand in our DFT code's HSE06. The runs have the one k-point (¼, ¼, ¼). The electron leaves the cell, and the hole's periodic images are removed by this study's own solution of Komsa and Pasquarello's model, with the layers' calculated optical permittivities. That leaves a lone hole at its nearest interface, with the thick layer on each side going on for ever, and with any layer of under 8.5 Å between them as it is. No layer has free carriers. The defect has the lowest form that a search found near its site, from starts that were built by rule or proposed by learned potentials. It's named as it was built, and its bonds show what it became. Only a few of the added and near atoms have a hole. Most near ones were picked for a bond to an added atom or for the largest change of their potential in our DFT code, so they aren't typical. Each charge has the spin that a search for lower electronic states found in our DFT code, and keeps it with the hole. Of the charges that stayed at the defect, those given are up to three that HSE06 has lowest as the Fermi level crosses the gap of In₀.₅Ga₀.₅As, with the one at its top, and the neutral one of a bare O vacancy. None under −4 was tried, and those over +4 only for some impurities and added protons. The defect's own images are removed by that model too, with static permittivities, and its cell is lined up with the clean stack at the far atoms. The PAW files are Al_GW, As_GW, Ga_d, H, In_d, O and Si_GW. VASP's warning from BRMIX comes once, as a charged cell's run starts from neutral atoms' densities, and is harmless there. Where mixing didn't settle, a run went on by direct minimisation, and any error from FEXCP is that first try's.", "known_errors": "Against measurements, this study's HSE06 values (r²SCAN's at metals) were off on average by 0.32 eV (28.4%) in 55 shifts of atoms at interfaces or defects (with the right sign in 50 of the 51 of 0.3 eV or more), 0.33 eV (12.1%) in 16 shifts between layers (with the right sign in 16 of the 16 of 0.3 eV or more) and 0.42 eV (42% of a typical shift of 1 eV) in 38 lines counted from another element's or from a metal's Fermi level. Our marks are 25% with nine right signs in ten for each of the first two groups, and 0.5 eV for the third. By those, the first misses. Without GeO₂'s values, whose miss led us to change Ge's PAW file, the first group was 0.29 eV (26.6%) off, and the first misses. 49 more measured values have no calculated one. A measured peak's assignment to a bonding is itself often inferred, and some were measured on another shell, as Ga's and Ge's 3d. Of the shifts in the first two groups, Si's 36 were 0.20 eV (10.8%) off; As's 2 were 0.53 eV (54%) off. As a test of the frozen core, HSE06's shifts between gas molecules were set against all-electron ΔSCF in PySCF: Si 2p was, on average over 5 shifts, 0.26 eV (12%) too large; As 3d was, in one shift, 0.16 eV (4%) too large. In r²SCAN, a cell of twice the area moved six shifts in three clean stacks by up to 0.04 eV (4% of a shift of 1 eV), and a 4 × 4 mesh of k-points by up to 0.01. A shift between two layers includes this model's interface dipole. Its error can only be judged from the band offsets, which have the functional's own error too. In our DFT code's HSE06 its barrier for holes from In₀.₅Ga₀.₅As into amorphous Al₂O₃, as a mean over its interfaces, is 1.04 eV (39%) over one laboratory's measurement. Over this study's defects the size checks average 0.02, 0.03 and 0.07 eV at charges 0, ±1 and ±2 (about 9, 3 and 6% of the initial-state changes), though far-reaching forms have none. At ±3 and ±4, where few have one, the correction for the defect's images averages 0.4 eV (25%). No higher charge has one, so those are the least sure. ", "notes": ["An unpaired electron splits the lines of the atoms that it lies on, and the values are of the mean.", "No value is given where it wasn't run, as r²SCAN's hole had drawn electrons into an empty level. That is so in HSE06 for Si263 in charge +2 and Si263 in charge +1.", "No value is given where the hole pulls an empty level under the filled ones, and draws electrons into it, which sudden photoemission need not do. That is so in r²SCAN and PBEsol for Si263 in charge +2 and Si263 in charge +1.", "No value is given where the far atoms' levels don't move as a lone hole would move them, so that its images can't be removed. That is so in PBEsol for As6 in charge +2 and As1 in charge +2."], "conventions": "A shift is positive where the binding energy is higher, and counts from a layer's mean line in the clean stack: As 3d from that of the In₀.₅Ga₀.₅As. A mean line is that of the layer's regular inner atoms, with their mean initial state and the mean screening of up to three of them. A shift's initial-state part is that of the core's Kohn–Sham level in the ground state, and its final-state part is the rest, which comes from how the hole is screened. Each binding energy is calculated as a difference from the same line in a gas, and put on an absolute scale by the measured Si 2p at 107.3 eV in SiH₄ (as given in Ozaki, arXiv:1607.05544, 2016). A shift uses no measured value. The valence edge of In₀.₅Ga₀.₅As is its bulk's, at the layer's middle in the clean stack, in each functional's own bands, and a crystal's includes spin–orbit coupling. Its distance from this cell's last filled level is our DFT code's, with r²SCAN's for PBEsol. A measurement from the Fermi level is higher by that level's height over the edge. An IAO charge is an atom's charge in our DFT code's intrinsic atomic orbitals, in HSE06, without the hole. Atoms keep their numbers in the clean stack. A depth counts from the plane that divides two layers, which an interface's own atoms can lie on either side of. Interface 1 is the upper (110) face of In₀.₅Ga₀.₅As under Al₂O₃. Interface 2 is the lower (110) face of In₀.₅Ga₀.₅As under Al₂O₃. Added atoms follow the last. A change is an atom's binding energy with the defect, less its own in the clean stack. Places in Å count from the defect's centre, with z across the layers.", "mean_lines_of_the_clean_stack": [{"line": "As 3d", "layer": "In₀.₅Ga₀.₅As", "inner_atoms": 33, "of_which_a_hole_counts_in_the_mean": 1, "shift_eV": "the zero", "As 3d binding energy from the valence edge of In₀.₅Ga₀.₅As, less that of gaseous AsH₃ from the vacuum, eV": {"HSE06": -8.47, "r²SCAN": -8.39, "PBEsol": -8.05}, "standard_deviation_of_their_initial_state_shifts_in_PBEsol_eV": 0.05, "slope_of_the_layer's_initial_state_shifts_along_z_in_PBEsol_eV_per_nm": -0.1, "part of the line that is screening by the other layers, in the continuum model, eV": 0.02}], "the_same_atoms_in_the_clean_stack": [{"atom": "As6", "place": "0.5 Å into the In₀.₅Ga₀.₅As from interface 2", "bonds_angstrom": {"Ga4": 2.429, "Ga5": 2.531, "In15": 2.623}, "bond_angles_degrees": [91, 101, 113], "iao_charge": -0.29, "As 3d shift, eV": {"HSE06": -0.31, "r²SCAN": -0.29, "PBEsol": -0.29}, "parts_of_PBEsol's_shift_eV": {"initial_state": -0.37, "final_state": 0.08}}, {"atom": "As1", "place": "0.4 Å into the In₀.₅Ga₀.₅As from interface 2", "bonds_angstrom": {"Ga2": 2.426, "Ga5": 2.542, "In18": 2.627}, "bond_angles_degrees": [90, 101, 112], "iao_charge": -0.26, "As 3d shift, eV": {"HSE06": -0.25, "r²SCAN": -0.22, "PBEsol": -0.24}, "parts_of_PBEsol's_shift_eV": {"initial_state": -0.3, "final_state": 0.06}}], "with_the_defect": [{"charge": "+2", "net_spin_moment_mu_B": 0, "Fermi levels at which our DFT code's HSE06 has it lowest of the charges that stayed at the defect, in eV over the valence edge of In₀.₅Ga₀.₅As where that layer comes nearest, in a gap of 0.52 eV": [0.0, 0.11], "place": "1.4 Å into the In₀.₅Ga₀.₅As from interface 2", "new_bonds_angstrom": {"As1–Si263": 2.34, "As6–Si263": 2.34, "As17–Si263": 2.31}, "atoms_with_a_hole": [{"atom": "Si263", "which": "added", "place": "1.4 Å into the In₀.₅Ga₀.₅As from interface 2", "bonds_angstrom": {"As17": 2.311, "As6": 2.342, "As1": 2.344}, "bond_angles_degrees": [111, 124, 124], "iao_charge": 0.42}, {"atom": "As6", "which": "bonded to the added Si", "place": "0.6 Å into the In₀.₅Ga₀.₅As from interface 2", "bonds_angstrom": {"Si263": 2.342, "Ga4": 2.537, "In15": 2.731}, "bond_angles_degrees": [91, 92, 116], "iao_charge": -0.22, "As 3d shift, eV": {"HSE06": 0.86, "r²SCAN": 0.73}, "change_eV": {"HSE06": 1.17, "r²SCAN": 1.01}}, {"atom": "As1", "which": "bonded to the added Si", "place": "0.6 Å into the In₀.₅Ga₀.₅As from interface 2", "bonds_angstrom": {"Si263": 2.344, "Ga2": 2.526, "In18": 2.724}, "bond_angles_degrees": [91, 91, 116], "iao_charge": -0.2, "As 3d shift, eV": {"HSE06": 0.88, "r²SCAN": 0.75}, "change_eV": {"HSE06": 1.13, "r²SCAN": 0.98}}], "near_atoms_angstrom": {"Si263": [0.0, 0.0, 0.0], "As17": [1.71, 0.0, 1.56], "As6": [-1.09, 1.93, -0.76], "As1": [-1.06, -1.94, -0.79], "In18": [-2.64, -2.03, 1.43], "In15": [-2.61, 2.02, 1.51], "Ga27": [0.25, -0.01, 3.69], "Ga2": [0.05, -4.12, -0.15], "Ga4": [0.02, 4.14, -0.19], "In21": [3.32, 2.12, 1.39], "In24": [3.37, -2.09, 1.41], "O233": [-0.42, 1.11, -4.04], "As29": [-1.12, -2.06, 3.57], "As26": [-1.08, 2.07, 3.6], "O220": [-2.56, -0.61, -3.56], "As23": [-4.27, 0.02, 1.48], "O207": [2.12, -3.31, -2.45]}, "PBEsol's initial-state changes of the near atoms' lines, with no hole, eV": {"As17 3d": 0.91, "As6 3d": 1.08, "As1 3d": 1.01, "In18 3d": 0.56, "In15 3d": 0.57, "Ga27 2p": 0.56, "Ga2 2p": 0.62, "Ga4 2p": 0.62, "In21 3d": 0.51, "In24 3d": 0.51, "O233 1s": 0.32, "As29 3d": 0.44, "As26 3d": 0.44, "O220 1s": 0.37, "As23 3d": 0.39, "O207 1s": 0.38}}, {"charge": "+1", "net_spin_moment_mu_B": 1, "hirshfeld_spins_in_dft's_HSE06": {"Si263": 0.53}, "Fermi levels at which our DFT code's HSE06 has it lowest of the charges that stayed at the defect, in eV over the valence edge of In₀.₅Ga₀.₅As where that layer comes nearest, in a gap of 0.52 eV": [0.12, 0.52], "place": "1.0 Å into the In₀.₅Ga₀.₅As from interface 2", "new_bonds_angstrom": {"As1–Si263": 2.42, "As6–Si263": 2.42, "As17–Si263": 2.37}, "atoms_with_a_hole": [{"atom": "Si263", "which": "added", "place": "1.0 Å into the In₀.₅Ga₀.₅As from interface 2", "bonds_angstrom": {"As17": 2.366, "As6": 2.419, "As1": 2.422}, "bond_angles_degrees": [108, 119, 119], "iao_charge": 0.2}, {"atom": "As6", "which": "bonded to the added Si", "place": "0.6 Å into the In₀.₅Ga₀.₅As from interface 2", "bonds_angstrom": {"Si263": 2.419, "Ga4": 2.49, "In15": 2.667}, "bond_angles_degrees": [91, 100, 115], "iao_charge": -0.24, "As 3d shift, eV": {"HSE06": 0.36, "r²SCAN": 0.35, "PBEsol": 0.24}, "parts_of_PBEsol's_shift_eV": {"initial_state": 0.25, "final_state": -0.01}, "change_eV": {"HSE06": 0.67, "r²SCAN": 0.63, "PBEsol": 0.53}, "parts_of_PBEsol's_change_eV": {"initial_state": 0.62, "final_state": -0.09}}, {"atom": "As1", "which": "bonded to the added Si", "place": "0.5 Å into the In₀.₅Ga₀.₅As from interface 2", "bonds_angstrom": {"Si263": 2.422, "Ga2": 2.477, "In18": 2.665}, "bond_angles_degrees": [90, 100, 114], "iao_charge": -0.22, "As 3d shift, eV": {"HSE06": 0.38, "r²SCAN": 0.37, "PBEsol": 0.26}, "parts_of_PBEsol's_shift_eV": {"initial_state": 0.27, "final_state": -0.01}, "change_eV": {"HSE06": 0.63, "r²SCAN": 0.6, "PBEsol": 0.5}, "parts_of_PBEsol's_change_eV": {"initial_state": 0.57, "final_state": -0.07}}], "near_atoms_angstrom": {"Si263": [0.0, 0.0, 0.0], "As17": [1.4, -0.01, 1.91], "As6": [-1.35, 1.96, -0.45], "As1": [-1.33, -1.97, -0.47], "In15": [-2.8, 2.02, 1.79], "In18": [-2.84, -2.04, 1.72], "O233": [-0.65, 1.1, -3.68], "Ga27": [0.03, -0.02, 4.01], "In21": [3.03, 2.06, 1.75], "Ga2": [-0.24, -4.09, 0.19], "In24": [3.09, -2.05, 1.78], "Ga4": [-0.27, 4.12, 0.14], "O220": [-2.8, -0.61, -3.19], "O207": [1.88, -3.31, -2.09], "O202": [1.81, -0.4, -3.98], "Al255": [0.24, -0.24, -4.49], "Al257": [0.19, 2.71, -3.63]}, "PBEsol's initial-state changes of the near atoms' lines, with no hole, eV": {"As17 3d": 0.55, "As6 3d": 0.62, "As1 3d": 0.57, "In15 3d": 0.26, "In18 3d": 0.25, "O233 1s": 0.17, "Ga27 2p": 0.27, "In21 3d": 0.28, "Ga2 2p": 0.32, "In24 3d": 0.27, "Ga4 2p": 0.34, "O220 1s": 0.2, "O207 1s": 0.2, "O202 1s": 0.21, "Al255 2p": 0.16, "Al257 2p": 0.13}}], "agreement_of_the_functionals_on_the_changes": {"margin": 0.1, "all methods": {"on_each_atom's_sign": {"agree": 4, "disagree": 0}, "on_each_pair's_order": {"agree": 4, "disagree": 0, "too_close_to_tell": 2}}, "r²SCAN against HSE06": {"on_each_atom's_sign": {"agree": 4, "disagree": 0}, "on_each_pair's_order": {"agree": 4, "disagree": 0, "too_close_to_tell": 2}, "mean_difference": -0.095, "mean_absolute_difference_as_percent_of_the_mean_size": 10.6, "mean_absolute_difference_in_changes_between_atoms_as_percent_of_their_mean_size": 24.0}, "PBEsol against HSE06": {"on_each_atom's_sign": {"agree": 2, "disagree": 0}, "on_each_pair's_order": {"agree": 0, "disagree": 0, "too_close_to_tell": 1}, "mean_difference": -0.135, "mean_absolute_difference_as_percent_of_the_mean_size": 20.8, "mean_absolute_difference_in_changes_between_atoms_as_percent_of_their_mean_size": null}}, "median minutes for one hole on 32 CPUs, with each functional starting from the last one's orbitals": {"PBEsol": 8.1, "r²SCAN": 12.5, "HSE06": 58.1}, "run_times": ["single points of the ground state in VASP, in PBEsol, then r²SCAN, then HSE06, 3 runs (261 to 262 atoms): 4,995 to 8,737 s each on 32 vCPUs (AMD EPYC).", "single points with a core hole in VASP, in PBEsol, then r²SCAN, then HSE06, 7 runs (261 to 262 atoms): 3,070 to 6,399 s each on 32 vCPUs (AMD EPYC, Intel Xeon).", "single points with a core hole in VASP, in PBEsol, then r²SCAN, 2 runs (261 atoms): 1,374 to 1,886 s each on 32 vCPUs (AMD EPYC)."]}